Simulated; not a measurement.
{"formula": "CuVS2", "space_group": "P6_3/mmc", "property": "band gap and magnetic moments under pressure", "method": {"name": "r²SCAN, from cells of slightly less and more volume with the shape and atoms relaxed, at 0 K", "program": "dft", "known_error": "In our tests of r²SCAN on nine mostly stiff crystals without moments, the gap's dE/d ln V was on average 1.0 eV from the measured one and its dE/dP 7 meV per GPa, though a soft crystal's error per GPa can be many times that, and those tests say nothing of a magnet's slopes."}, "notes": ["The remaining notes are on the crystal's structure and ground state.", "r²SCAN can choose the wrong magnetic order, or give one to a crystal that really has none."], "caution": "Some of these results are doubtful; see the notes after them.", "values": {"gap_slope_with_pressure_meV_per_GPa": -18.4, "gap_slope_with_log_volume_eV": 1.1, "least_direct_gap_slope_with_log_volume_eV": null, "log_moment_slope_with_log_volume": 5.79, "hydrostatic_bulk_modulus_GPa": 59.8}, "structure": {"cell": {"a": 3.255, "c": 14.317}, "sites": [["Cu", "2a", 0, 0, 0], ["V", "2c", "1/3", "2/3", 0.25], ["S", "4e", 0, 0, 0.1497]], "relaxed_in": "r²SCAN", "starting_structure": "a calculated one from the Alexandria database"}, "ground_state": {"method": "r²SCAN", "program": "dft", "energy_above_hull_meV_per_atom": 134, "band_gap_eV": 0.25, "magnetic_order": "antiferromagnetic"}, "notes_on_the_results": {"notes": ["With 1% less and more volume (steps of 0.01 in ln V), and the shape and atoms relaxed, in the same magnetic order, the pressure changes by +0.61 and −0.58 GPa, which is a bulk modulus of 59.8 GPa. Each 1% of volume changes a by 0.48% and c by 0.04%.", "The r²SCAN gap changes by −9 meV when squeezed and by +13 meV when stretched, so dE/d ln V is 1.10 eV and dE/dP is −18.4 meV per GPa.", "The least direct gap changes by +33 meV when squeezed and by −22 meV when stretched. Those make no single slope. The squeezed side alone gives a dE/d ln V of −3.27 eV and the stretched side −2.15, and neither counts as a result.", "The integral of the spin density's size, which is 0.32 μB per atom, changes by −5.96% when squeezed and by +5.61% when stretched, so d ln m/d ln V is 5.79.", "The remaining notes are on the crystal's structure and ground state.", "In its magnetic order, a distortion strains the crystal by up to 0.5% and shifts atoms by up to 0.06 Å, which is averaged out in the structure that is given.", "Calculated moments can open a gap as narrow as this crystal's in one that is really a metal, as r²SCAN's do in TaSe₂, though a real gap may also be wider."]}, "run_times": {"this_property": ["r²SCAN relaxation in a fixed cell, 6 runs (16 atoms, 140 k-points, spin-polarised): from 10 s (1 step) to 35 s (4 steps) on 16 vCPUs, summing to 2.4 min.", "r²SCAN single point with band energies, 3 runs (16 atoms, 140 k-points, bands at 129 k-points, spin-polarised): 22 to 48 s each on 16 vCPUs, summing to 1.9 min.", "Together these used 69 vCPU-minutes."]}}